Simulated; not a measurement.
{"formula": "C12H16N2O4", "space_group": "P2_1/c", "property": "relaxed structure and formation energy", "method": {"name": "r²SCAN+rVV10", "program": "dft", "known_error": "On molecular and organic crystals with hydrogen in our tests, none with a Hubbard U, it put 14 formation energies 0.1 eV per atom below their measured enthalpies, and made volumes 5% too small, on average. Its competing phases and elements may have used any of our builds. Put on one zero, their energies agreed within 0.13 meV per atom in nine of ten, but about one magnetic run in fifty ended in another state."}, "notes": ["A learned potential took the relaxation's first steps, and DFT finished it. No distortion of lower symmetry was looked for, except any that an order of spins or orbitals brings, so the crystal may be unstable against one.", "The hull is built from a list of measured and predicted phases of these elements, in the same method. Most of those were relaxed by a learned potential and then loosely by DFT, which in a few left the potential's cell as it was.", "The formation energy leaves out zero-point energy, which matters with so much hydrogen, and in our tests those of compounds rich in N–H bonds lay 0.06 to 0.19 eV per atom below their measured enthalpies.", "The cohesive energy is relative to free atoms, and not to free molecules.", "An organic compound can lie far above the hull and still keep, since its bonds change only over high barriers.", "The groups are judged by their atoms' distances, and leave out bonds to metals.", "A label such as C1 counts that element's sites, in the structure's order.", "The formation energy is relative to graphite, H₂ molecules, O₂ molecules and N₂ molecules.", "Our list of phases has no other structure of this formula, so none was compared.", "In a crystal of molecules, the gap in r²SCAN+rVV10 was typically 35 to 45% narrower than by G₀W₀ in our tests."], "values": {"formation_energy_eV_per_atom": -0.333, "energy_above_hull_meV_per_atom": 152, "cohesive_energy_eV_per_atom": 4.77, "band_gap_eV": 3.43, "gap_is_direct": true, "least_direct_gap_eV": 3.43, "density_g_per_cm3": 1.5, "volume_Å3_per_atom": 8.22, "magnetic_order": "none", "covalent_groups_of_non_metals_per_formula_unit": {"C12H16N2O4": 1}, "dimensions_of_bonding": 0, "is_polar": false, "nearest_neighbours_Å": {"H–O": 0.98, "H–N": 1.02, "C–H": 1.08, "C–O": 1.25, "C–C": 1.39}, "neighbours": {"C1 and C2": "1 H at 1.08 Å and 2 C at 1.39 to 1.40 Å (C–C–C 120 to 121°)", "C3": "3 C (2 at 1.40 and 1 at 1.49 Å)", "C4": "2 H at 1.09 and 1.10 Å (108° apart), 1 O at 1.42 Å and 1 C at 1.51 Å (O–C–C 112°)", "C5": "1 O at 1.25 Å, 1 N at 1.33 Å and 1 C at 1.49 Å", "C6": "2 H at 1.09 and 1.10 Å (107° apart), 1 N at 1.45 Å and 1 C at 1.51 Å (N–C–C 111°)", "H1, H2, H3, H4, H5 and H8": "1 C at 1.08 to 1.10 Å", "H6": "1 O at 0.98 Å, facing 1 O at 1.71 Å (O–H···O 164°)", "H7": "1 N at 1.02 Å, facing 1 O at 1.88 Å (N–H···O 161°)", "O1": "1 C at 1.25 Å", "O2": "1 H at 0.98 Å and 1 C at 1.42 Å", "N": "1 H at 1.02 Å and 2 C at 1.33 and 1.45 Å (C–N–C 120°)"}, "lowest_mixture_of_other_formulas": [{"formula": "NH3·H2O", "space_group": "Pbca", "share_of_atoms": 0.412, "formation_energy_eV_per_atom": -0.675}, {"formula": "C", "share_of_atoms": 0.338}, {"formula": "H2O", "space_group": "R-3", "share_of_atoms": 0.176, "formation_energy_eV_per_atom": -1.067, "structure_is_from": "the Materials Project"}, {"formula": "CH4", "space_group": "I-43m", "share_of_atoms": 0.073, "formation_energy_eV_per_atom": -0.258, "structure_is_from": "the Materials Project"}], "energy_above_that_mixture_meV_per_atom": 152}, "structure": {"cell": {"a": 4.933, "b": 13.404, "c": 8.59, "beta": 100.14}, "sites": [["C", "4e", 0.0326, 0.0996, 0.0419], ["C", "4e", 0.1103, 0.537, 0.3729], ["C", "4e", 0.1443, 0.0635, 0.9143], ["C", "4e", 0.2791, 0.6211, 0.9826], ["C", "4e", 0.2907, 0.1365, 0.8275], ["C", "4e", 0.3873, 0.6713, 0.8479], ["H", "4e", 0.0613, 0.1774, 0.0746], ["H", "4e", 0.1303, 0.6712, 0.024], ["H", "4e", 0.1943, 0.5672, 0.2744], ["H", "4e", 0.1728, 0.5517, 0.9428], ["H", "4e", 0.2153, 0.7012, 0.7624], ["H", "4e", 0.4093, 0.1573, 0.355], ["H", "4e", 0.4769, 0.0278, 0.7124], ["H", "4e", 0.4817, 0.2341, 0.6063], ["O", "4e", 0.2574, 0.2275, 0.8474], ["O", "4e", 0.4954, 0.5951, 0.1089], ["N", "4e", 0.4533, 0.1024, 0.7307]], "relaxed_in": "r²SCAN+rVV10", "before_relaxation": {"source": "a measured one from the Crystallography Open Database", "space_group": "P2_1/c", "cell": {"a": 4.906, "b": 13.647, "c": 8.884, "beta": 97.26}, "sites": [["C", "4e", 0.0348, 0.0973, 0.0413], ["C", "4e", 0.1105, 0.5351, 0.374], ["C", "4e", 0.1464, 0.0628, 0.915], ["C", "4e", 0.2801, 0.6212, 0.987], ["C", "4e", 0.297, 0.1352, 0.8287], ["C", "4e", 0.3855, 0.6697, 0.8525], ["H", "4e", 0.063, 0.165, 0.0718], ["H", "4e", 0.149, 0.6669, 0.0254], ["H", "4e", 0.183, 0.5608, 0.2851], ["H", "4e", 0.184, 0.561, 0.9565], ["H", "4e", 0.228, 0.695, 0.782], ["H", "4e", 0.422, 0.15, 0.3686], ["H", "4e", 0.47, 0.0389, 0.71], ["H", "4e", 0.493, 0.225, 0.6119], ["O", "4e", 0.2701, 0.2241, 0.8522], ["O", "4e", 0.4954, 0.5959, 0.1031], ["N", "4e", 0.4538, 0.1018, 0.7278]]}}, "measured": ["Measured at 200 K: a = 4.906 Å, b = 13.647 Å, c = 8.884 Å and β = 97.26° (Bednarek et al., Acta Crystallographica E, 2008; COD 2218700). The relaxed volume is 5.2% smaller. In the measured cell, the relaxed fractional coordinates put every atom but H within 0.09 Å of its measured place, and every H within 0.20 Å. A measured place of H is often rough, above all where it was found with X-rays, which hardly see H and put it too near the atom that it is bonded to."], "notes_on_the_results": {"notes": ["Its volume ends 5% smaller than in the measured structure from which it began. The calculation leaves out thermal and zero-point expansion.", "The strongest bonds, judged by their lengths, form separate C₁₂H₁₆O₄N₂ groups, and the shortest contact between those is H–O at 1.71 Å. Between atoms other than H it is O–O at 2.67 Å.", "No moments survive from a start with parallel spins.", "The band gap is direct, at Γ. The conduction bands are as low at the zone-boundary point k = (0, 0, 0.5), to within 0.01 eV. Here k is in the reciprocal axes of the conventional cell."]}, "run_times": {"relaxation_and_ground_state": ["The learned potential PET-MAD, first guess at the structure, which DFT may not use (68 atoms): 36 s on 4 vCPUs (AMD EPYC).", "r²SCAN+rVV10 single point (68 atoms, 16 k-points, spin-polarised): 18 s on 16 vCPUs (Intel Xeon).", "r²SCAN+rVV10 relaxation, 3 runs (68 atoms): from 18 s (20 k-points, 2 steps) to 37 s (16 k-points, 14 steps) on 16 vCPUs (Intel Xeon), summing to 89 s.", "r²SCAN+rVV10 single point with band energies, 2 runs (68 atoms, 20 k-points): 26 s (bands at 29 k-points) and 34 s (bands at 90 k-points) on 16 vCPUs (Intel Xeon).", "Together these used 47 vCPU-minutes."]}}